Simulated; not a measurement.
{"formula": "KCaCoH6", "space_group": "F-43m", "property": "effective masses", "method": {"name": "r²SCAN without spin–orbit coupling or phonons, as the bare bands' conductivity masses, averaged over each edge's carriers at 300 K", "program": "The DFT code and BoltzTraP2 26.3.1"}, "notes": ["The distance to the next band is the least at one k-point, among the states within 0.1 eV of the edge.", "Values are capped at 50 mₑ. A heavier mass is only rough, and the interpolation's noise can make it far too light.", "The remaining notes are on the crystal's structure and ground state.", "The gap in r²SCAN is typically 20 to 30% too narrow, by our tests."], "caution": "Some of these results are doubtful; see the notes after them.", "values": {"electron_mass_mₑ": 0.85, "electron_density_of_states_mass_mₑ": 1.8, "effective_density_of_conduction_states_at_300_K_per_cm3": 5.8e+19, "conduction_bottom_at": "X", "distance_to_the_next_conduction_band_eV": 2.13, "hole_mass_mₑ": "over 50", "hole_density_of_states_mass_mₑ": "over 50", "valence_top_at": "W", "distance_to_the_next_valence_band_eV": 0.0}, "structure": {"cell": {"a": 7.309}, "sites": [["K", "4a", 0, 0, 0], ["Ca", "4b", 0.5, 0.5, 0.5], ["Co", "4c", 0.25, 0.25, 0.25], ["H", "24g", 0.039, 0.25, 0.25]], "relaxed_in": "r²SCAN", "starting_structure": "a calculated one, made by putting other elements into a structure from the Materials Project or the Crystallography Open Database and relaxing it with the learned potential PET-OMat"}, "ground_state": {"method": "r²SCAN", "program": "dft", "energy_above_hull_meV_per_atom": 0, "magnetic_order": "none"}, "notes_on_the_results": {"notes": ["The valence band comes within 0.02 eV of its top at X too.", "Holes, whose edge lies at W: 210 mₑ in all directions. Their band comes within 0.02 eV of that edge at X, where the gap counts as direct. Their density-of-states mass, with all bands and valleys, is 100 mₑ. At the edge's own wavevector, the next band lies 0.02 eV lower. Among the states within 0.1 eV of the edge, that vertical distance falls to zero.", "The gap of these bands, 2.42 eV, is well under HSE06's with spin–orbit coupling, 4.32, but HSE06 can overstate the gaps of such compounds, so either may be the nearer."], "on_the_method": {"known_error": "We have no test on bands as narrow as its holes', whose masses depend strongly on the functional, and whose real carriers often hop as small polarons."}}, "run_times": {"this_property": ["r²SCAN single point with band energies, 4 runs (9 atoms, 5×5×5 k-mesh): from 4 s (bands at 29 k-points) to 7 s (bands at 1 k-point) on 4 vCPUs, summing to 25 s.", "r²SCAN single point with band energies, 2 runs (9 atoms, 5×5×5 k-mesh, bands at 320 k-points): 8 to 9 s each on 16 vCPUs (AMD EPYC).", "BoltzTraP2, band interpolation and Boltzmann transport (9 atoms, 4 bands, 128 irreducible k-points): 9 s on 4 vCPUs (AMD EPYC).", "Together these used 6.8 vCPU-minutes."]}}